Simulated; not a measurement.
{"formula": "C6H18Cl2N2O4", "space_group": "P1", "property": "refractive index and optical absorption", "method": {"name": "r²SCAN+rVV10 by independent particles, moved to HSE06's gap, without excitons, local fields, phonons or spin–orbit coupling", "program": "dft", "known_error": "In our tests on three crystals of molecules or rare-gas atoms the refractive index was 6 to 9% too high, partly because their relaxed cells are denser than the measured ones."}, "notes": ["The onsets rest on HSE06's gap, which is too narrow in such crystals, and leave out excitons, which lower a real edge and so take back much of that error, or reverse it. In our two tests, that gap lay 0.3 and 0.4 eV above the measured edge of absorption.", "Coordinates of k are in the reciprocal axes of the conventional cell.", "The remaining notes are on the crystal's structure and ground state.", "In a crystal of molecules, the gap in r²SCAN+rVV10 was typically 35 to 45% narrower than by G₀W₀ in our tests."], "values": {"refractive_index_at_long_wavelengths": 1.59, "electronic_permittivity": 2.53, "refractive_index_at_589_nm": 1.61, "refractive_index_at_589_nm_by_polarisation": {"at 54° from a": 1.58, "at 43° from b": 1.61, "at 30° from c": 1.62}, "birefringence_at_long_wavelengths": 0.043, "birefringence_at_589_nm": 0.046, "abbe_number": 62, "onset_of_direct_absorption_at_1_per_μm_eV": 6.68, "onset_above_band_gap_eV": 0.17, "onset_of_direct_absorption_at_10_per_μm_eV": 7.86, "direct_absorption_at_589_nm_per_μm": 0, "efficiency_of_an_ideal_solar_cell_0.5_μm_thick_by_direct_absorption_percent": 0.0}, "structure": {"cell": {"a": 5.407, "b": 7.357, "c": 7.958, "alpha": 79.45, "beta": 72.36, "gamma": 69.53}, "sites": [["C", "1a", 0, 0, 0], ["C", "1a", 0.0113, 0.1223, 0.8224], ["C", "1a", 0.286, 0.9007, 0.0244], ["C", "1a", 0.4772, 0.488, 0.5917], ["C", "1a", 0.7304, 0.237, 0.7924], ["C", "1a", 0.7551, 0.3714, 0.6228], ["H", "1a", 0.1219, 0.2241, 0.8152], ["H", "1a", 0.1298, 0.023, 0.7193], ["H", "1a", 0.2077, 0.3286, 0.3372], ["H", "1a", 0.2442, 0.4592, 0.1665], ["H", "1a", 0.3138, 0.7115, 0.4177], ["H", "1a", 0.346, 0.5714, 0.7039], ["H", "1a", 0.377, 0.3924, 0.5693], ["H", "1a", 0.6123, 0.6957, 0.9419], ["H", "1a", 0.6029, 0.3282, 0.9008], ["H", "1a", 0.608, 0.7181, 0.4438], ["H", "1a", 0.6123, 0.5579, 0.3181], ["H", "1a", 0.6245, 0.1367, 0.786], ["H", "1a", 0.6377, 0.1889, 0.1576], ["H", "1a", 0.8571, 0.4731, 0.632], ["H", "1a", 0.8565, 0.0361, 0.2687], ["H", "1a", 0.9049, 0.1351, 0.4918], ["H", "1a", 0.9202, 0.2337, 0.142], ["H", "1a", 0.9045, 0.8888, 0.0085], ["O", "1a", 0.3421, 0.3862, 0.2549], ["O", "1a", 0.3697, 0.9481, 0.1303], ["O", "1a", 0.4289, 0.7628, 0.9165], ["O", "1a", 0.9234, 0.266, 0.4721], ["N", "1a", 0.5058, 0.6275, 0.4316], ["N", "1a", 0.8438, 0.121, 0.1501], ["Cl", "1a", 0.8629, 0.8566, 0.5078], ["Cl", "1a", 0.9368, 0.5317, 0.0228]], "relaxed_in": "r²SCAN+rVV10", "starting_structure": "a measured one from the Crystallography Open Database"}, "ground_state": {"method": "r²SCAN+rVV10", "program": "dft", "energy_above_hull_meV_per_atom": 107, "magnetic_order": "none"}, "notes_on_the_results": {"notes": ["Every transition is moved up by 1.12 eV, which makes the least direct gap 6.54 eV, as in HSE06. The band gap in HSE06 is 6.51 eV, and without phonons nothing is absorbed between the two.", "The transition across r²SCAN+rVV10's least direct gap, at the zone-boundary point k = (0.5, 0.5, 0), is weak: its Kane energy 2|p|²/m is 0.05 eV, as a mean over polarisations. The first transition at that point whose mean Kane energy is 1 eV or more lies 1.72 eV higher.", "Some polarisation reaches 1 per μm at 6.54 eV, and at 6.73 eV all of them do, a spread of 0.19 eV. The first polarisation lies at 14° from b and the last at 27° from c, 86° apart.", "Up to 14 eV, the mean ε₂, smoothed by 0.1 eV, has peaks of 2.3 at 8.3 eV and 3.1 at 11.9 eV."]}, "run_times": {"this_property": ["HSE06 single point with band energies (32 atoms, 18 k-points, bands at 8 k-points): 32 s on 16 vCPUs (AMD EPYC).", "r²SCAN+rVV10 single point with independent-particle optics (32 atoms, 60 k-points, 118 bands, k·p interpolation between the k-points): 28 s on 16 vCPUs (AMD EPYC).", "r²SCAN+rVV10 single point with independent-particle optics (32 atoms, 60 k-points, 1 k-point for the optics, 51 empty bands): 23 s on 16 vCPUs (AMD EPYC).", "Together these used 22 vCPU-minutes."]}}